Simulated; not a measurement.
{"formula": "MnNiRhGa", "space_group": "F-43m", "property": "Bader charges", "method": {"name": "r²SCAN, with Bader's analysis of the density", "program": "our DFT code", "known_error": "In our tests on over 100 crystals, our DFT code's and VASP's mean charges of an element differed by 0.01 e in the median, and by about 0.3 e at most, in perchlorates, where our DFT code's match a calculation with all the electrons."}, "notes": ["A Bader charge is not an oxidation state: in a salt it's usually smaller, and in an alloy it also counts how the atoms share the space.", "Our own script averages the atoms' charges, and gives any maximum of the density on a bond between two like atoms of a non-metal or metalloid to those atoms.", "Electrons between the atoms, as in an electride, count as an atom's unless the density has a maximum there.", "The remaining notes are on the crystal's structure and ground state.", "r²SCAN can give a metal moments that are too large, or that the real one lacks, and can choose the wrong order."], "values": {"mean_charges_e": {"Mn": 0.76, "Ni": -0.24, "Rh": -0.92, "Ga": 0.4}, "mean_basin_volumes_Å3": {"Mn": 10.3, "Ni": 12.5, "Rh": 17.2, "Ga": 11.9}}, "structure": {"cell": {"a": 5.922}, "sites": [["Mn", "4a", 0, 0, 0], ["Ni", "4c", 0.25, 0.25, 0.25], ["Rh", "4d", 0.75, 0.75, 0.75], ["Ga", "4b", 0.5, 0.5, 0.5]], "relaxed_in": "r²SCAN", "starting_structure": "a calculated one from the Open Quantum Materials Database"}, "ground_state": {"method": "r²SCAN", "program": "our DFT code", "energy_above_hull_meV_per_atom": 14, "magnetic_order": "ferromagnetic"}, "run_times": {"this_property": ["Our DFT code, r²SCAN single point with Bader charges (4 atoms, 16×16×16 k-mesh, spin-polarised): 59 s on 4 vCPUs (AMD EPYC)."]}}